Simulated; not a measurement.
{"material": "Zn(0001) on Mo₂C(110) (ζ-Fe₂N structure)", "family": "metal films on conducting carbides and nitrides", "design": {"metal": "Zn(0001)", "substrate": "Mo2C(110)"}, "interface": "Zn(0001) on Mo₂C(110) (ζ-Fe₂N structure)", "metal_structure": "hcp", "model": "A clean film on a clean face, at 0 K. It is strained to a common cell with at least six of its atoms to a layer, and never to a smaller one or a multiple of that, even where the two lattices match, so it usually meets the face at many different sites. The work of adhesion is the work to part them, or twice the metal's surface energy if that is less. The contact angle follows from it by the Young–Dupré equation.", "method": "r²SCAN+rVV10 with PAW at 450 eV, in the DFT code. The learned potential PET-MAD searched for the face's reconstruction and the film's placing, and DFT relaxed the lowest that it found, with the ceramic's lower half held and the film's outer layers rigid. There is no dipole correction. Each material's crystal and surface energy, and an insulator's band edges, were calculated once beforehand, and aren't among this design's timed runs.", "check_against_measurements": {"summary": "The work of adhesion was compared with published wetting, mostly read at second hand (Samsonov 1980, Xiao 1996, Nicholas 1998, Frage 2002, and others). Nearly all is of liquid drops, whose works were divided by 0.78, the median ratio of the liquids' measured tensions to the calculated surface energies. Only six pairs on these crystals were scored, too few for a verdict. Changes between Ag, Cu, Co and Ni on TiN were 0.89 J/m² off, against 1.68 for predicting none. The one change of substrate was 2.7 J/m² off, against a single doubtful angle for Co on ZrN, so the least change is supported only for a change of metal. On TiN and TiC, Ag, Cu, Co and Sn came out 0.5 to 1.2 J/m² too high. Pairs that reacted in the laboratory or were disputed were left out, though some are allowed here, such as Co on TiC. The angle was not scored, and the height is unchecked. Those six are all on the rock salt structure. Two that were found later, Cu on Mo₂C and Ag on Ti₂SnC, were missed by 0.1 and 0.2 J/m². The second was calculated to wet fully, so its value is just twice silver's surface energy. The other structures are unchecked, as are films of Sb, Bi and compounds.", "properties": {"work of adhesion": {"bar": "missed, with an error in a change of 1.30 J/m² where at most 0.45 was allowed, on 4 independent changes where 8 were needed", "least_change_taken_as_resolved": "1.5 J/m²"}}}, "caution": "Some of these results are doubtful; see the notes after them.", "work_of_adhesion_J_per_m2": 1.15, "work_to_part_J_per_m2": 3.1, "work_to_part_before_sides_relax_J_per_m2": 4.67, "work_to_part_by_PET_MAD_J_per_m2": 2.8, "given_back_as_sides_relax_J_per_m2": {"film": 1.1, "ceramic": 0.47}, "contact_angle_degrees": 0, "metal_surface_energy_J_per_m2": 0.58, "ceramic_surface_energy_mean_of_both_faces_J_per_m2": 3.33, "first_layer_above_highest_ceramic_atom_angstrom": 1.69, "first_layer_to_nearest_ceramic_atom": {"Zn–Mo": {"least_angstrom": 2.59, "mean_angstrom": 2.72, "film_atoms": 14, "film_atoms_near_the_least": 14, "near_means_within_angstrom": 0.35}, "Zn–C": {"least_angstrom": 2.12, "mean_angstrom": 3.25, "film_atoms": 14, "film_atoms_near_the_least": 4, "near_means_within_angstrom": 0.35}}, "in_the_top_angstrom_of_a_cell_of_the_bare_face": "4 Mo and 2 C", "area_angstrom2": 79.7, "film_principal_strains": [0.0234, -0.0628], "angle_as_laid_between_film_shortest_in_plane_bond_and_face_shortest_repeat_degrees": 0.0, "k_mesh": [5, 2, 1], "crystals": ["Mo₂C is indexed in Pbcn, with a = 4.718 Å, b = 6.040 Å, c = 5.197 Å, as DFT relaxed it. It started from the Materials Project's entry mp-1552, which PET-MAD relaxed first."], "structure_relaxed_by_PET_MAD": {"cell_angstrom": [[0.0, 5.197, 0.0], [-15.329, 0.0, 0.0], [0.0, 0.0, 30.442]], "elements": ["Mo", "Mo", "Mo", "Mo", "Mo", "Mo", "Mo", "Mo", "C", "C", "C", "C", "C", "C", "C", "C", "Mo", "Mo", "Mo", "Mo", "Mo", "Mo", "Mo", "Mo", "Mo", "Mo", "Mo", "Mo", "Mo", "Mo", "Mo", "Mo", "C", "C", "C", "C", "C", "C", "C", "C", "Mo", "Mo", "Mo", "Mo", "Mo", "Mo", "Mo", "Mo", "Mo", "Mo", "Mo", "Mo", "Mo", "Mo", "Mo", "Mo", "C", "C", "C", "C", "C", "C", "C", "C", "Mo", "Mo", "Mo", "Mo", "Mo", "Mo", "Mo", "Mo", "Zn", "Zn", "Zn", "Zn", "Zn", "Zn", "Zn", "Zn", "Zn", "Zn", "Zn", "Zn", "Zn", "Zn", "Zn", "Zn", "Zn", "Zn", "Zn", "Zn", "Zn", "Zn", "Zn", "Zn", "Zn", "Zn", "Zn", "Zn", "Zn", "Zn", "Zn", "Zn", "Zn", "Zn", "Zn", "Zn", "Zn", "Zn", "Zn", "Zn", "Zn", "Zn", "Zn", "Zn", "Zn", "Zn", "Zn", "Zn", "Zn", "Zn", "Zn", "Zn", "Zn", "Zn", "Zn", "Zn"], "positions_angstrom": [[-3.366, 2.209, 5.5], [-11.03, 2.209, 5.5], [-7.199, 0.388, 5.5], [-14.864, 0.388, 5.5], [-0.824, 3.112, 6.356], [-8.489, 3.112, 6.356], [-4.656, 4.683, 6.356], [-12.32, 4.683, 6.356], [-2.696, 4.009, 5.951], [-10.36, 4.009, 5.951], [-6.528, 3.788, 5.952], [-14.193, 3.788, 5.952], [-0.053, 1.306, 7.166], [-7.717, 1.306, 7.166], [-3.885, 1.293, 7.166], [-11.549, 1.293, 7.166], [-1.97, 0.374, 7.127], [-9.634, 0.374, 7.127], [-5.802, 2.224, 7.127], [-13.467, 2.224, 7.127], [-6.932, 4.766, 8.102], [-14.597, 4.766, 8.102], [-3.101, 3.03, 8.102], [-10.766, 3.03, 8.102], [-0.57, 2.206, 8.992], [-8.235, 2.206, 8.992], [-4.404, 0.393, 8.992], [-12.068, 0.393, 8.992], [-5.556, 3.013, 9.909], [-13.221, 3.013, 9.909], [-1.724, 4.783, 9.909], [-9.388, 4.783, 9.909], [-7.485, 3.898, 9.95], [-15.149, 3.898, 9.95], [-3.652, 3.898, 9.95], [-11.317, 3.898, 9.95], [-4.805, 1.293, 10.863], [-12.491, 1.304, 10.856], [-0.988, 1.301, 10.875], [-8.639, 1.301, 10.836], [-6.724, 0.397, 10.9], [-14.415, 0.396, 10.923], [-2.905, 2.203, 10.924], [-10.571, 2.194, 10.89], [-4.076, 4.783, 11.836], [-11.732, 4.809, 11.797], [-0.245, 3.008, 11.839], [-7.889, 2.988, 11.796], [-5.274, 2.2, 12.724], [-12.988, 2.229, 12.695], [-1.462, 0.384, 12.743], [-9.121, 0.371, 12.662], [-6.478, 4.811, 13.672], [-14.143, 4.851, 13.685], [-2.641, 2.97, 13.716], [-10.307, 2.96, 13.612], [-4.564, 3.877, 13.751], [-12.231, 3.936, 13.648], [-0.718, 3.871, 13.736], [-8.392, 3.876, 13.654], [-1.854, 1.266, 14.639], [-9.525, 1.286, 14.536], [-5.685, 1.291, 14.605], [-13.355, 1.362, 14.604], [-15.283, 2.145, 14.656], [-7.635, 2.128, 14.495], [-3.789, 0.433, 14.544], [-11.455, 0.481, 14.512], [-1.123, 4.787, 15.583], [-8.932, 4.778, 15.45], [-5.17, 2.998, 15.594], [-12.508, 3.017, 15.473], [-3.393, -0.532, 17.004], [-2.549, 2.209, 16.434], [-4.669, 1.563, 17.882], [-6.462, 0.335, 16.379], [-5.514, 3.975, 18.181], [-7.564, 2.93, 17.07], [-10.023, 2.25, 16.408], [-11.119, -0.276, 17.082], [-8.682, 5.47, 17.993], [-12.109, 2.714, 18.06], [-14.535, 3.272, 17.1], [-15.721, 1.041, 17.744], [-13.628, 5.552, 16.433], [-16.701, 3.754, 18.16], [-2.518, 1.235, 19.326], [-2.57, 3.882, 20.35], [-4.797, 2.733, 20.344], [-6.936, 1.647, 19.431], [-4.724, 0.189, 20.162], [-7.117, 4.247, 20.207], [-9.227, 3.019, 19.116], [-11.285, 2.037, 20.339], [-9.11, 0.657, 20.427], [-11.228, 4.661, 19.724], [-13.442, 3.574, 20.268], [-15.629, 2.374, 20.046], [-13.42, 0.851, 19.293], [-15.601, 5.026, 20.238], [-3.303, 0.005, 22.571], [-3.303, 2.604, 22.571], [-5.493, 1.49, 22.571], [-7.683, 0.376, 22.571], [-5.493, 4.089, 22.571], [-7.683, 2.975, 22.571], [-9.873, 1.861, 22.571], [-12.063, 0.747, 22.571], [-9.873, 4.46, 22.571], [-12.063, 3.346, 22.571], [-14.252, 2.232, 22.571], [-16.442, 1.119, 22.571], [-14.252, 4.831, 22.571], [-16.442, 3.717, 22.571], [-2.573, 1.242, 24.942], [-2.573, 3.841, 24.942], [-4.763, 2.727, 24.942], [-6.953, 1.614, 24.942], [-4.763, 0.129, 24.942], [-6.953, 4.212, 24.942], [-9.143, 3.099, 24.942], [-11.333, 1.985, 24.942], [-9.143, 0.5, 24.942], [-11.333, 4.584, 24.942], [-13.522, 3.47, 24.942], [-15.712, 2.356, 24.942], [-13.522, 0.871, 24.942], [-15.712, 4.955, 24.942]]}, "structure_relaxed_by_DFT": {"cell_angstrom": [[0.0, 5.197, 0.0], [-15.329, 0.0, 0.0], [0.0, 0.0, 30.442]], "elements": ["Mo", "Mo", "Mo", "Mo", "Mo", "Mo", "Mo", "Mo", "C", "C", "C", "C", "C", "C", "C", "C", "Mo", "Mo", "Mo", "Mo", "Mo", "Mo", "Mo", "Mo", "Mo", "Mo", "Mo", "Mo", "Mo", "Mo", "Mo", "Mo", "C", "C", "C", "C", "C", "C", "C", "C", "Mo", "Mo", "Mo", "Mo", "Mo", "Mo", "Mo", "Mo", "Mo", "Mo", "Mo", "Mo", "Mo", "Mo", "Mo", "Mo", "C", "C", "C", "C", "C", "C", "C", "C", "Mo", "Mo", "Mo", "Mo", "Mo", "Mo", "Mo", "Mo", "Zn", "Zn", "Zn", "Zn", "Zn", "Zn", "Zn", "Zn", "Zn", "Zn", "Zn", "Zn", "Zn", "Zn", "Zn", "Zn", "Zn", "Zn", "Zn", "Zn", "Zn", "Zn", "Zn", "Zn", "Zn", "Zn", "Zn", "Zn", "Zn", "Zn", "Zn", "Zn", "Zn", "Zn", "Zn", "Zn", "Zn", "Zn", "Zn", "Zn", "Zn", "Zn", "Zn", "Zn", "Zn", "Zn", "Zn", "Zn", "Zn", "Zn", "Zn", "Zn", "Zn", "Zn", "Zn", "Zn"], "positions_angstrom": [[-3.366, 2.209, 5.5], [-11.03, 2.209, 5.5], [-7.199, 0.388, 5.5], [-14.864, 0.388, 5.5], [-0.824, 3.112, 6.356], [-8.489, 3.112, 6.356], [-4.656, 4.683, 6.356], [-12.32, 4.683, 6.356], [-2.696, 4.009, 5.951], [-10.36, 4.009, 5.951], [-6.528, 3.788, 5.952], [-14.193, 3.788, 5.952], [-0.053, 1.306, 7.166], [-7.717, 1.306, 7.166], [-3.885, 1.293, 7.166], [-11.549, 1.293, 7.166], [-1.97, 0.374, 7.127], [-9.634, 0.374, 7.127], [-5.802, 2.224, 7.127], [-13.467, 2.224, 7.127], [-6.932, 4.766, 8.102], [-14.597, 4.766, 8.102], [-3.101, 3.03, 8.102], [-10.766, 3.03, 8.102], [-0.57, 2.206, 8.992], [-8.235, 2.206, 8.992], [-4.404, 0.393, 8.992], [-12.068, 0.393, 8.992], [-5.556, 3.013, 9.909], [-13.221, 3.013, 9.909], [-1.724, 4.783, 9.909], [-9.388, 4.783, 9.909], [-7.485, 3.898, 9.95], [-15.149, 3.898, 9.95], [-3.652, 3.898, 9.95], [-11.317, 3.898, 9.95], [-4.806, 1.291, 10.868], [-12.482, 1.297, 10.859], [-0.986, 1.302, 10.876], [-8.637, 1.305, 10.846], [-6.739, 0.412, 10.882], [-14.421, 0.413, 10.897], [-2.918, 2.19, 10.902], [-10.58, 2.18, 10.876], [-4.078, 4.785, 11.832], [-11.744, 4.793, 11.802], [-0.262, 3.012, 11.828], [-7.899, 3.0, 11.8], [-5.337, 2.227, 12.712], [-13.026, 2.226, 12.69], [-1.515, 0.366, 12.726], [-9.171, 0.368, 12.666], [-6.518, 4.808, 13.634], [-14.169, 4.821, 13.624], [-2.678, 2.994, 13.688], [-10.342, 2.972, 13.576], [-4.592, 3.892, 13.746], [-12.255, 3.926, 13.668], [-0.739, 3.875, 13.738], [-8.427, 3.869, 13.659], [-1.899, 1.259, 14.596], [-9.589, 1.283, 14.514], [-5.743, 1.311, 14.561], [-13.408, 1.348, 14.56], [-15.329, 2.149, 14.626], [-7.688, 2.129, 14.514], [-3.838, 0.437, 14.551], [-11.504, 0.473, 14.524], [-1.157, 4.787, 15.553], [-8.932, 4.79, 15.434], [-5.176, 3.0, 15.564], [-12.559, 2.997, 15.463], [-3.417, -0.524, 17.005], [-2.575, 2.223, 16.41], [-4.7, 1.583, 17.849], [-6.474, 0.312, 16.357], [-5.544, 3.985, 18.146], [-7.591, 2.967, 17.037], [-10.067, 2.29, 16.407], [-11.147, -0.33, 17.072], [-8.657, 5.534, 17.948], [-12.158, 2.668, 18.034], [-14.578, 3.254, 17.067], [-15.739, 1.019, 17.731], [-13.679, 5.541, 16.409], [-16.717, 3.689, 18.123], [-2.536, 1.25, 19.25], [-2.584, 3.916, 20.277], [-4.773, 2.748, 20.264], [-6.93, 1.692, 19.398], [-4.74, 0.206, 20.117], [-7.119, 4.25, 20.172], [-9.265, 3.086, 19.006], [-11.261, 2.051, 20.268], [-9.086, 0.695, 20.355], [-11.237, 4.664, 19.796], [-13.466, 3.548, 20.198], [-15.649, 2.35, 20.051], [-13.431, 0.854, 19.317], [-15.613, 5.01, 20.152], [-3.3, 0.02, 22.473], [-3.3, 2.619, 22.473], [-5.489, 1.505, 22.473], [-7.679, 0.391, 22.473], [-5.489, 4.104, 22.473], [-7.679, 2.99, 22.473], [-9.869, 1.876, 22.473], [-12.059, 0.762, 22.473], [-9.869, 4.475, 22.473], [-12.059, 3.361, 22.473], [-14.249, 2.247, 22.473], [-16.438, 1.134, 22.473], [-14.249, 4.846, 22.473], [-16.438, 3.732, 22.473], [-2.57, 1.257, 24.843], [-2.57, 3.856, 24.843], [-4.759, 2.742, 24.843], [-6.949, 1.629, 24.843], [-4.759, 0.144, 24.843], [-6.949, 4.227, 24.843], [-9.139, 3.114, 24.843], [-11.329, 2.0, 24.843], [-9.139, 0.515, 24.843], [-11.329, 4.598, 24.843], [-13.519, 3.485, 24.843], [-15.709, 2.371, 24.843], [-13.519, 0.886, 24.843], [-15.709, 4.97, 24.843]]}, "work_of_adhesion_is_capped": "The calculated work to part is larger than the metal's own work of cohesion, so the work of adhesion is the latter. The work to part is the interface's, and a margin of under about 0.1 J/m² doesn't settle which would break first.", "notes_on_the_results": {"warnings": ["The first layer's atoms have moved sideways against one another by 0.8 Å in rms, so that layer has turned or rearranged under the rest of the film, and the results are for that structure. In PET-MAD this placing takes 2.80 J/m² to part, against a median of 2.74 for all 16.", "The ceramic's top, from which the height is taken, is at its highest Mo, and 0.26 Å above the bare face's. Of the atoms in its outer 1 Å, 6 of 8 Mo have risen by 0.10 to 0.26 Å and 4 of 4 C have sunk by 0.27 to 0.34 Å. The rest have kept their heights within 0.1 Å.", "In every placing that PET-MAD tried, some atom left its layer, so this interface is not abrupt."]}, "run_times": ["search of a film's placings with PET-MAD (128 atoms): 122 s on 16 vCPUs (AMD EPYC).", "r²SCAN+rVV10 relaxation of a slab, 6 runs (56 to 128 atoms): 88 to 718 s each on 16 vCPUs (AMD EPYC, Intel Xeon)."]}